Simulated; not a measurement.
{"formula": "Ba3Al2HfO8", "space_group": "P-3m1", "property": "lattice thermal conductivity", "of": {"temperature_K": 300}, "method": {"name": "harmonic phonons by finite displacements in r²SCAN", "program": "Our DFT code for the forces and phonopy 4.13 for the interpolation, with our own scripts for the force constants and sums", "known_error": "In our tests of r²SCAN, 11 of 136 crystals with a measured structure had an imaginary mode, and in 7 crystals whose lowest mode was at 20i to 73i cm⁻¹, VASP's lay within 9 cm⁻¹ of it."}, "notes": ["The values leave out spin–orbit coupling.", "The remaining notes are on the crystal's structure and ground state.", "The gap in r²SCAN is typically 20 to 30% too narrow, by our tests."], "caution": "Some of these results are doubtful; see the notes after them.", "values": {"conductivity_W_per_m_K": null}, "structure": {"cell": {"a": 5.749, "c": 7.408}, "sites": [["Ba", "1a", 0, 0, 0], ["Ba", "2d", "1/3", "2/3", 0.3196], ["Al", "2d", "1/3", "2/3", 0.7648], ["Hf", "1b", 0, 0, 0.5], ["O", "2d", "1/3", "2/3", 0.9946], ["O", "6i", 0.1688, 0.8312, 0.6674]], "relaxed_in": "r²SCAN", "starting_structure": "a calculated one from the Alexandria database"}, "ground_state": {"method": "r²SCAN", "program": "our DFT code", "energy_above_hull_meV_per_atom": 50, "magnetic_order": "none"}, "notes_on_the_results": {"notes": ["No conductivity was calculated, since the Boltzmann equation needs every phonon to be real.", "There are imaginary modes at 4 of the 4 wavevectors that were calculated. The lowest calculated mode is 95i cm⁻¹ at A. It has 66% of its kinetic energy on O and 34% on Ba, and moves the atoms mostly perpendicular to c. O moves furthest. So the crystal would distort at 0 K, unless zero-point motion prevents it. Heat can make such a structure stable, which harmonic phonons can't show."]}, "run_times": {"this_property": ["Our DFT code, r²SCAN single point, 15 runs (14 atoms, 4×4×4 k-mesh): 10 to 23 s each on 4 vCPUs, summing to 4.9 min.", "Our DFT code, r²SCAN single point, 35 runs (28 atoms, 32 k-points): 9 to 22 s each on 16 vCPUs, summing to 8.1 min.", "Our DFT code, r²SCAN DFPT permittivity and Born charges with their ground state (14 atoms, 48 k-points, further k-points of its own for the field's response): 13 s on 16 vCPUs (AMD EPYC).", "phonopy, phonon spectrum and thermal properties from given force constants (14 atoms): 6 s on 4 vCPUs (AMD EPYC).", "phonopy, phonon density of states from given force constants (14 atoms): 3 s on 4 vCPUs (AMD EPYC).", "Together these used 2.6 vCPU-hours."]}}